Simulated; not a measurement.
{"formula": "SrAgSn4", "space_group": "P2_1/m", "property": "optical response and colour of a metal", "method": {"name": "r²SCAN", "program": "dft", "known_error": "In our tests on 21 metals, its reflectance near 633 nm missed the measured one by 4 percentage points in the median, but by 19 to 28 in copper, TiN and AuAl₂, and in an earlier test by 38 in VN."}, "notes": ["The spectrum is that of independent particles, without local fields or spin–orbit coupling. The free electrons' damping isn't calculated, but taken as 0.1 eV. The transitions between bands are smeared by 0.1 eV, and their lifetimes, which would smooth peaks and dips, are left out.", "A reflectance is a flat surface's at normal incidence, and the colour is that of its mirror reflection in daylight. They and ε are means over polarisations. The film is free-standing and has that mean ε, and the sunlight is AM1.5G. The sphere is far smaller than the wavelength, and a value for a range is a mean over photon energy.", "The lowest plasmon is taken as the first energy at which ε₁ rises through zero with an ε₂ under 2, or under 5 if that zero is sharp. The strongest peak of energy loss can lie far higher. Over 8 eV ε₁ often grazes zero, so the plasmon can be many eV wide, and another zero could have counted. Its energy hasn't been tested against measurement.", "The remaining notes are on the crystal's structure and ground state.", "r²SCAN puts grey tin, the reference for Sn, about 0.1 eV per atom too far below white tin, the metal (against the real difference in Mehl et al., arXiv:2010.07168). So a metal's formation energy can be about 0.1 eV too high for each Sn atom, as our fit to measured intermetallics also finds, with a wide scatter. That changes its energy above the hull only where elemental Sn is a competing phase."], "structure": {"cell": {"a": 4.784, "b": 7.285, "c": 9.698, "beta": 103.57}, "sites": [["Sr", "2e", 0.3837, 0.25, 0.7634], ["Ag", "2e", 0.7087, 0.25, 0.4325], ["Sn", "2a", 0, 0, 0], ["Sn", "2e", 0.5628, 0.25, 0.1295], ["Sn", "4f", 0.1769, 0.0442, 0.3634]], "relaxed_in": "r²SCAN", "starting_structure": "a calculated one from the Alexandria database"}, "values": {"unscreened_plasma_energy_of_free_electrons_eV": 4.72, "least_unscreened_plasma_energy_over_polarisations_eV": 4.59, "polarisation_of_plasmon_and_onset": "none, as they are those of the mean ε", "lowest_plasmon_eV": 12.19, "interband_onset_eV": null, "reflectance_percent": {"450 nm": 69, "550 nm": 72, "633 nm": 74, "650 nm": 74}, "permittivity_at_633_nm": {"ε1": -19, "ε2": 21}, "interband_ε2": {"0.5 eV": 138, "0.75 eV": 84, "1 eV": 59, "1.25 eV": 46, "1.5 eV": 35, "2 eV": 20, "3 eV": 11, "5 eV": 4.2}, "plasmonic_quality_−ε1/ε2_at_633_nm": 0.9, "colour_CIELAB": {"L*": 88, "a*": 0, "b*": 3, "C*": 3}, "sunlight_absorbed_by_an_opaque_piece_percent": 25, "daylight_through_a_10_nm_film_percent": 20, "width_of_hyperbolic_range_eV": 0.0, "absorption_of_a_small_sphere_in_water_um2_per_um3": {"400 to 700 nm": 13, "700 to 1350 nm": 2.8}, "mean_interband_ε2_from_800_to_2500_nm": 67}, "ground_state": {"method": "r²SCAN", "program": "dft", "energy_above_hull_meV_per_atom": 117, "magnetic_order": "none"}, "notes_on_the_results": {"notes": ["The free electrons' plasma energy is 4.72 eV (4.9 at 5° from a, 4.7 nearly perpendicular to the ab plane and 4.6 along b). With the transitions between bands, the lowest plasmon lies at 12.19 eV, where the mean ε₁ rises through zero and ε₂, with the free electrons' part, is 0.39.", "The mean ε₂ of the transitions between bands is already over 1 at 0.3 eV, the lowest energy that is looked at, so no onset is given. A clear window, in which it stays under 1 just above the plasmon, is looked for only where the plasmon lies under 5 eV.", "At 633 nm, by axis, ε is −23 + 18i along a, −21 + 21i perpendicular to the ab plane and −11 + 23i along b. Depending on the polarisation, the reflectance runs from 66 to 79%, a contrast of 13 points.", "The absorption of a small sphere of it in water has no strong, clear peak between 0.5 and 5 eV, but rises to 115 μm² per μm³ by 5 eV. The sphere's plasmon needs ε₁ near −3.5 and a small ε₂."]}, "run_times": {"this_property": ["r²SCAN single point with independent-particle optics (12 atoms, 200 k-points, 100-point k-mesh for the optics, 187 bands, k·p interpolation between the k-points): 1.9 min on 16 vCPUs (Intel Xeon)."]}}